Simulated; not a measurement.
{"formula": "Sr2ScPt4Si3", "space_group": "P-4m2", "property": "optical response and colour of a metal", "method": {"name": "r²SCAN", "program": "dft", "known_error": "In our tests on 21 metals, its reflectance near 633 nm missed the measured one by 4 percentage points in the median, but by 19 to 28 in copper, TiN and AuAl₂, and in an earlier test by 38 in VN."}, "notes": ["The spectrum is that of independent particles, without local fields or spin–orbit coupling. The free electrons' damping isn't calculated, but taken as 0.1 eV. The transitions between bands are smeared by 0.1 eV, and their lifetimes, which would smooth peaks and dips, are left out.", "A reflectance is a flat surface's at normal incidence, and the colour is that of its mirror reflection in daylight. They and ε are means over polarisations. The film is free-standing and has that mean ε, and the sunlight is AM1.5G. The sphere is far smaller than the wavelength, and a value for a range is a mean over photon energy.", "The lowest plasmon is taken as the first energy at which ε₁ rises through zero with an ε₂ under 2, or under 5 if that zero is sharp. The strongest peak of energy loss can lie far higher. Over 8 eV ε₁ often grazes zero, so the plasmon can be many eV wide, and another zero could have counted. Its energy hasn't been tested against measurement."], "structure": {"cell": {"a": 4.294, "c": 10.447}, "sites": [["Sr", "2g", 0, 0.5, 0.2596], ["Sc", "1a", 0, 0, 0], ["Pt", "1c", 0.5, 0.5, 0.5], ["Pt", "1d", 0, 0, 0.5], ["Pt", "2g", 0, 0.5, 0.8526], ["Si", "1b", 0.5, 0.5, 0], ["Si", "2g", 0, 0.5, 0.6198]], "relaxed_in": "r²SCAN", "starting_structure": "a calculated one from the Alexandria database"}, "values": {"unscreened_plasma_energy_of_free_electrons_eV": 3.66, "least_unscreened_plasma_energy_over_polarisations_eV": 2.38, "polarisation_of_plasmon_and_onset": "across c", "lowest_plasmon_eV": 14.77, "interband_onset_eV": null, "reflectance_percent": {"450 nm": 41, "550 nm": 43, "633 nm": 45, "650 nm": 46}, "permittivity_at_633_nm": {"ε1": -3.5, "ε2": 9.5}, "interband_ε2": {"0.5 eV": 72, "0.75 eV": 44, "1 eV": 31, "1.25 eV": 26, "1.5 eV": 19, "2 eV": 9.0, "3 eV": 11, "5 eV": 6.8}, "plasmonic_quality_−ε1/ε2_at_633_nm": 0.37, "colour_CIELAB": {"L*": 72, "a*": -1, "b*": 2, "C*": 2}, "sunlight_absorbed_by_an_opaque_piece_percent": 44, "daylight_through_a_10_nm_film_percent": 44, "width_of_hyperbolic_range_eV": 0.0, "absorption_of_a_small_sphere_in_water_um2_per_um3": {"400 to 700 nm": 21, "700 to 1350 nm": 8.4}, "mean_interband_ε2_from_800_to_2500_nm": 35}, "ground_state": {"method": "r²SCAN", "program": "dft", "energy_above_hull_meV_per_atom": 117, "magnetic_order": "none"}, "notes_on_the_results": {"notes": ["The free electrons' plasma energy is 3.66 eV (4.2 across c and 2.4 along c). The plasmon is given for light polarised across c, where the crystal conducts best. That polarisation's ε₁ first rises through zero at 1.88 eV, but with an ε₂ of 6.9 that is too damped to count as a plasmon. The lowest zero that is sharp, or has little loss, is the plasmon at 14.77 eV.", "Up to 8 eV, the mean ε₂ of the transitions between bands has a local peak of 11 at 3.0 eV. For light polarised across c, the ε₂ of the transitions between bands is already over 1 at 0.3 eV, the lowest energy that is looked at, so no onset is given. A clear window, in which it stays under 1 just above the plasmon, is looked for only where the plasmon lies under 5 eV.", "At 633 nm, by axis, ε is 1.4 + 6.6i across c and −13 + 15i along c. Depending on the polarisation, it reflects 32% across c and 70% along c, a contrast of 39 points by the unrounded values.", "Between 0.5 and 5 eV, a small sphere of it in water absorbs with its most prominent peak at 1.84 eV, where its cross-section for each volume is 18 μm² per μm³ and ε is −0.62 + 7.1i for the polarisation that absorbs most. By 5 eV that cross-section has risen further, to 61. The sphere's plasmon needs ε₁ near −3.5 and a small ε₂.", "From 1.88 eV to 3.15 eV, ε₁ is negative for one polarisation and positive for another, and that is the widest of several such stretches. But to count as hyperbolic it has to be larger in size than ε₂ in both, and no such range is 0.05 eV wide. Within that stretch it comes nearest at 2.32 eV, where ε is 5.4 + 8.4i across c and −9.0 + 9.6i along c."]}, "run_times": {"this_property": ["r²SCAN single point with independent-particle optics (10 atoms, 294 k-points, 147-point k-mesh for the optics, 152 bands, k·p interpolation between the k-points): 2.9 min on 4 vCPUs (Intel Xeon)."]}}